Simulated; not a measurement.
{"formula": "MgPd3O6", "space_group": "Cmmm", "property": "dielectric response", "method": {"name": "r²SCAN perturbation theory, at 0 K", "program": "dft", "known_error": "In our tests against measurements, in r²SCAN, electronic permittivities over 5, in transition metals' compounds, were typically 16% too high (12 crystals), and static ones under 20 in those compounds were 13% off (10, mostly measured at room temperature)."}, "notes": ["In our tests on crystals that have gaps under 1.5 eV and no Pb or Bi, the electronic permittivity was up to 40% off.", "The indices and the reflectance, at normal incidence, hold well below the gap and above the vibrations, and the polarisability is by Clausius and Mossotti's relation. A single permittivity is a mean over directions, and the single index and the reflectance follow from the mean electronic permittivity. The principal indices are listed lowest first, and the birefringence is their spread.", "Tensors have x along a and y in the plane of a and b, and a Born tensor is that of the atom at its site's listed position, with a row for each direction of the field. An element's sites are numbered in the structure's order.", "The listed frequencies are harmonic, at Γ and transverse, with each degenerate set given once. Stability away from Γ wasn't calculated."], "caution": "Some of these results are doubtful; see the notes after them.", "structure": {"cell": {"a": 7.088, "b": 9.879, "c": 3.13}, "sites": [["Mg", "2a", 0, 0, 0], ["Pd", "2b", 0.5, 0, 0], ["Pd", "4f", 0.25, 0.25, 0.5], ["O", "4j", 0, 0.1496, 0.5], ["O", "8p", 0.2104, 0.3734, 0]], "relaxed_in": "r²SCAN", "starting_structure": "a calculated one from the Open Quantum Materials Database"}, "values": {"static_permittivity": 17.0, "electronic_permittivity": 12.5, "ionic_permittivity": 4.55, "refractive_index": 3.53, "principal_refractive_indices": [3.304, 3.388, 3.874], "birefringence": 0.57, "reflectance_below_the_gap": 0.312, "electronic_polarisability_Å3_per_formula_unit": 20.7, "static_permittivity_tensor": [[15.1, 0, 0], [0, 15.0, 0], [0, 0, 21.0]], "electronic_permittivity_tensor": [[11.5, 0, 0], [0, 10.9, 0], [0, 0, 15.0]], "born_charges_e": [{"site": "Mg", "mean": 2.14, "tensor": [[1.6, 0, 0], [0, 3.01, 0], [0, 0, 1.81]]}, {"site": "Pd1", "mean": 0.38, "tensor": [[1.73, 0, 0], [0, 0.56, 0], [0, 0, -1.14]]}, {"site": "Pd2", "mean": 3.08, "tensor": [[2.16, 1.74, 0], [0.86, 1.46, 0], [0, 0, 5.63]]}, {"site": "O1", "mean": -1.62, "tensor": [[-2.92, 0, 0], [0, -1.22, 0], [0, 0, -0.73]]}, {"site": "O2", "mean": -1.36, "tensor": [[-0.45, 0.47, 0], [0.4, -1.01, 0], [0, 0, -2.62]]}], "infrared_active_frequencies_cm-1": [155, 160, 169, 200, 229, 260, 279, 305, 406, 421, 520, 532, 594, 601, 695, 729], "permittivity_that_each_adds": [0.58, 0.89, 0.72, 0.01, 0.01, 0.03, 0.24, 0.14, 0.19, 0.06, 0.1, 0.11, 0.46, 0.89, 0.09, 0.02], "other_optical_frequencies_cm-1": [156, 292, 319, 370, 483, 503, 517, 579, 588, 667, 716], "highest_polar_longitudinal_frequency_cm-1": 731}, "ground_state": {"method": "r²SCAN", "program": "dft", "energy_above_hull_meV_per_atom": 0, "magnetic_order": "none"}, "notes_on_the_results": {"notes": ["The k-mesh may be coarse for the vibrations. It wasn't refined further, since a small error in their forces would change the static permittivity by under 4%.", "The least direct gap is only 0.51 eV in r²SCAN, whose gaps are usually too narrow, so the electronic permittivity and the figures that grow with it may be too large. In our tests r²SCAN's ε∞ was 7% above measurement in GaAs, but 29% in Cu₂O, whose band edge has d states.", "Of the 4.55 that the ions add to the mean permittivity, 0.89 comes from the vibration at 601 cm⁻¹ (kinetic energy 84% O and 16% Pd), 0.89 from that at 160 cm⁻¹ (91% Pd) and 0.72 from that at 169 cm⁻¹ (63% Pd and 28% Mg). The lowest vibration that adds 0.1 or more is at 155 cm⁻¹ (81% Mg and 17% Pd), and adds 0.58. The polar vibrations' mean frequency, weighted by what each adds and taken over inverse squares, is 217 cm⁻¹.", "The lowest optical vibration's kinetic energy is 81% Mg and 17% Pd, and the highest one's 87% O and 13% Pd.", "The structure's symmetry forbids piezoelectricity.", "The remaining notes are on the crystal's structure and ground state.", "In r²SCAN, a gap as narrow as this crystal's is often half the real one, or less."]}, "run_times": {"this_property": ["r²SCAN DFPT Γ-point phonons, permittivity and Born charges with their ground state (10 atoms, 360 k-points, further k-points of its own for the field's response): 68 s on 16 vCPUs (AMD EPYC)."]}}